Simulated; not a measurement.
{"formula": "Ba2ZrSeS3", "space_group": "Immm", "property": "band gap under pressure", "method": {"name": "r²SCAN+rVV10, from cells of slightly less and more volume with the shape and atoms relaxed, at 0 K", "program": "dft", "known_error": "In our tests of r²SCAN on nine mostly stiff crystals without moments, the gap's dE/d ln V was on average 1.0 eV from the measured one and its dE/dP 7 meV per GPa, though a soft crystal's error per GPa can be many times that."}, "caution": "The crystal's structure or ground state is in some doubt; see the notes after the results.", "structure": {"cell": {"a": 4.966, "b": 5.158, "c": 15.77}, "sites": [["Ba", "4i", 0, 0, 0.3566], ["Zr", "2a", 0, 0, 0], ["Se", "2d", 0.5, 0, 0.5], ["S", "2b", 0, 0.5, 0.5], ["S", "4i", 0, 0, 0.1635]], "relaxed_in": "r²SCAN+rVV10", "starting_structure": "a calculated one from the Alexandria database"}, "values": {"gap_slope_with_pressure_meV_per_GPa": -19.0, "gap_slope_with_log_volume_eV": 1.12, "least_direct_gap_slope_with_log_volume_eV": 2.14, "hydrostatic_bulk_modulus_GPa": 59.1}, "ground_state": {"method": "r²SCAN+rVV10", "program": "dft", "energy_above_hull_meV_per_atom": 77, "band_gap_eV": 0.82, "magnetic_order": "none"}, "notes_on_the_results": {"notes": ["With 2% less and more volume (steps of 0.02 in ln V), and the shape and atoms relaxed, the pressure changes by +1.23 and −1.13 GPa, which is a bulk modulus of 59.1 GPa. Each 1% of volume changes a by 0.33%, b by 0.36% and c by 0.31%.", "The r²SCAN+rVV10 gap changes by −23 meV when squeezed and by +22 meV when stretched, so dE/d ln V is 1.12 eV and dE/dP is −19.0 meV per GPa.", "The least direct gap changes by −44 meV when squeezed and by +41 meV when stretched, so its dE/d ln V is 2.14 eV and its dE/dP is −36.1 meV per GPa.", "The remaining notes are on the crystal's structure and ground state.", "At its size, the gap in r²SCAN+rVV10 is typically 20 to 40% too narrow, by our tests, and can be under half the real one."]}, "run_times": {"this_property": ["r²SCAN+rVV10 relaxation in a fixed cell, 6 runs (7 atoms, 192 k-points): from 6 s (1 step) to 14 s (4 steps) on 16 vCPUs (AMD EPYC), summing to 57 s.", "r²SCAN+rVV10 single point with band energies, 3 runs (7 atoms, 144 k-points, bands at 45 k-points): 15 to 17 s each on 4 vCPUs (AMD EPYC), summing to 48 s.", "Together these used 18 vCPU-minutes."]}}